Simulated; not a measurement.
{"series": "decomposition of an adsorbed fragment, as the site's atoms change (reaction: BH₂* → BH* + H*; crystal: Si; face: (001)-2×1; cover of the other sites: none; site: the two atoms of one dimer; other atom's group: H)", "what_changes": "the site's atoms", "about": "These values are gathered from the members' own records, and the series may have further members that aren't given here. A pair of members is compared in the methods that have both. The methods disagree on it if two put it in opposite orders, each by more than any stated margin, and it's otherwise too close to tell if one is within that margin. Signs are counted likewise. A percentage is null where the mean size is within the margin. Agreement between methods doesn't show that they're right.", "quantities": [{"quantity": "the barrier from the lowest earlier minimum on the surface to the saddle, in eV"}, {"quantity": "the largest rise on the whole way from the reactants to the products, any desorption included, in eV"}, {"quantity": "the reaction energy, in eV", "methods_and_checks": ["Plane-wave PAW DFT on slabs in the DFT code, with no zero-point terms. A learned potential proposed the structures, r²SCAN+rVV10 converged them, and any other method is a single point on those. This sort of step missed our check against measurements. Against a barrier that we estimated from the measured lifetime of SiH₃ on Si(001) and an assumed prefactor, with zero-point terms added and the lowest of our mechanisms, r²SCAN+rVV10 was 0.34 eV too low (36% of its size). On the same structures the error was 0.34 eV (37%) in HSE06-D3(BJ), 0.53 eV (56%) in rev-vdW-DF2, 0.40 eV (43%) in RPBE. RPBE has no dispersion term, so can put a state that dispersion binds, as it does a large adsorbed molecule, far too high. The methods' agreement is therefore also counted without it."], "members": [{"member": "at the two atoms of one dimer (Ge–BH₂ and Ge–H)", "note": "Its own record lists a doubt.", "r²SCAN+rVV10": -1.0, "HSE06-D3(BJ)": -0.83, "rev-vdW-DF2": -0.81, "RPBE": -0.76}, {"member": "at the two atoms of one dimer (Si–BH₂ and Ge–H)", "note": "Its own record lists a doubt.", "r²SCAN+rVV10": -0.76, "HSE06-D3(BJ)": -0.67, "rev-vdW-DF2": -0.62, "RPBE": -0.64}, {"member": "at the two atoms of one dimer (Si–BH₂ and Si–H)", "note": "Its own record lists a doubt. In one of its states a bare dimer is flat, and the methods disagree on what that costs.", "r²SCAN+rVV10": -0.77, "HSE06-D3(BJ)": -0.69, "rev-vdW-DF2": -0.63, "RPBE": -0.64}], "agreement": {"margin": 0.03, "all methods but RPBE": {"on_each_member's_sign": {"agree": 3, "disagree": 0}, "on_each_pair's_order": {"agree": 2, "disagree": 0, "too_close_to_tell": 1}}, "all methods": {"on_each_member's_sign": {"agree": 3, "disagree": 0}, "on_each_pair's_order": {"agree": 2, "disagree": 0, "too_close_to_tell": 1}}, "HSE06-D3(BJ) against r²SCAN+rVV10": {"on_each_member's_sign": {"agree": 3, "disagree": 0}, "on_each_pair's_order": {"agree": 2, "disagree": 0, "too_close_to_tell": 1}, "mean_difference": 0.113, "mean_absolute_difference_as_percent_of_the_mean_size": 13.4, "mean_absolute_difference_in_changes_between_members_as_percent_of_their_mean_size": 37.5}, "rev-vdW-DF2 against r²SCAN+rVV10": {"on_each_member's_sign": {"agree": 3, "disagree": 0}, "on_each_pair's_order": {"agree": 2, "disagree": 0, "too_close_to_tell": 1}, "mean_difference": 0.157, "mean_absolute_difference_as_percent_of_the_mean_size": 18.6, "mean_absolute_difference_in_changes_between_members_as_percent_of_their_mean_size": 20.8}, "RPBE against r²SCAN+rVV10": {"on_each_member's_sign": {"agree": 3, "disagree": 0}, "on_each_pair's_order": {"agree": 2, "disagree": 0, "too_close_to_tell": 1}, "mean_difference": 0.163, "mean_absolute_difference_as_percent_of_the_mean_size": 19.4, "mean_absolute_difference_in_changes_between_members_as_percent_of_their_mean_size": 50.0}}}]}